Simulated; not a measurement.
{"pair": "Zn–Sn", "atomic_numbers": [30, 50], "series": ["Short-range repulsion between Zn and another atom", "Short-range repulsion between Sn and another atom"], "about": "The energy of two neutral atoms as they're pushed together, over that of the separate atoms in the same method. It sets how an ion scatters and slows in plasma etching, sputtering and implantation. Each value is that of the lowest electronic state found with the nuclei at rest. A real collision can be too fast to stay in that state, and can eject electrons, and in a solid the neighbours change the last few eV.", "method": "All-electron calculations in PySCF, spin-unrestricted, with scalar relativity (spin-free X2C), Gaussian nuclei, density fitting and no spin–orbit coupling. The basis is Dyall's uncontracted all-electron triple-zeta one, to which we added even-tempered diffuse functions, and d and f functions in its gaps. It has no counterpoise correction. Of the functionals, r²SCAN is the main one, and only ωB97M-V has a term for dispersion.", "search": "At each distance r²SCAN searched the spins and the numbers of filled σ, π, δ and φ orbitals, in the like double-zeta basis, with real orbitals and the symmetry C2v. It moved one electron at a time, tried the neighbouring distances' configurations and orbitals, and tried opposite spins on the two atoms. The other methods ranked up to twelve of its configurations within 2 eV of its lowest, in that basis. Its own lowest few and each of theirs were then run in the triple-zeta basis, where each method gives its lowest. They all start from r²SCAN's orbitals, so they can miss a state that it puts higher or lacks, as where Hartree–Fock would part the two spins further, or slide into another of the same symmetry. No solution's stability was tested, so one may be a saddle point, and too high. For each free atom, up to eight within 2 eV were run in every method. A d-block atom was also run from every high-spin filling of its s and d orbitals, and of their hybrids. Under about 100 eV, Hartree–Fock then made a like search of its own for the pair, and gives the lower of its two results. MP2 and CCSD(T) weren't run on that search's states.", "correlated_methods": "CCSD(T) is unrestricted MP2 in the triple-zeta basis, plus the difference between CCSD(T) and MP2 in the double-zeta one, without its highest empty orbitals. For the pair it's the lowest over the configurations that are lowest in r²SCAN, ωB97M-V or MP2. A run with an amplitude over 0.6 has broken down, and isn't counted, for the pair or for an atom. CCSD(T) also needs the same Hartree–Fock determinant in both bases. So under 100 eV it isn't given where a jump in the difference between their MP2 correlation energies suggests otherwise, as at about 0.2% of points. MP2 and CCSD(T) correlate the outer 26 of the 80 electrons, and are given only at distances where a gap still lies between those and the rest. In MP2 tests of four heavy pairs that freeze shallow shells, that raised the repulsion by up to 4% at 20 to 110 eV, and by up to 16% at a few eV.", "formulas": "ZBL, Kr–C and Molière aren't calculations of this pair. They're the general screened Coulomb formulas that simulators of sputtering and implantation use, with the last two on Firsov's screening length, as in SDTrimSP's manual (Mutzke et al., report IPP 2019-02).", "numerical_checks": "A sample of 89 pairs was searched again, about twice as widely. Atoms with open d shells are the hardest to search, and there is one such atom in 39 of those pairs, and two in 14. Of the sample's 1845 distances, the second search was over 0.05 eV lower at 5 (at worst by 0.08 eV, for Mg–La at 2.2 Å, or 4% of its energy of 2.11 eV), and the first at 4 (at worst by 0.12 eV, for Br–Zr at 2 Å, or 7.1% of its energy of -1.67 eV). At 24 test geometries of 12 pairs, a much finer grid, exact integrals on the same density, and dropping fewer nearly dependent functions each moved r²SCAN's repulsion by at most 0.004 eV, and at most 0.7%.", "lab_check": "This sort of pair hasn't been checked against measurements, which we have only for pairs of noble gases. Pairs of noble gases missed our check against 26 curves of 14 pairs, which were fitted to the scattering of fast beams between 1954 and 1974, and mostly come from one review (Leonas, Sov. Phys. Usp. 15, 266 (1973)). At the middles of those curves, from 0.4 to 78 eV, r²SCAN's closest approach is off by a mean 5.4% (the mark was 5%, the signed mean is +3.7% and the worst 13%), CCSD(T)'s by 5.4% and the ZBL formula's by 9.7%. In its changes between pairs, of a mean 0.61 Å, r²SCAN is off by 21% (the mark was a third), with the right sign in 219 of the 222 over 0.1 Å.", "free_atoms_in_r²SCAN": {"Zn": {"spin": 0, "highest_filled_level_eV": -6.22}, "Sn": {"spin": 2, "highest_filled_level_eV": -4.41}}, "energies_eV": [{"distance_Å": 0.3, "r²SCAN": 9244.5, "LDA": 9221.7, "PBE0": 9239.6, "ωB97M-V": 9244.8, "Hartree–Fock": 9255.8, "ZBL": 9425.8, "Kr–C": 9061.9, "Molière": 9555.2}, {"distance_Å": 0.35, "r²SCAN": 6198.3, "LDA": 6179.8, "PBE0": 6194.5, "ωB97M-V": 6199.3, "Hartree–Fock": 6207.2, "ZBL": 6331.3, "Kr–C": 6088.6, "Molière": 6707.6}, {"distance_Å": 0.4, "r²SCAN": 4349.8, "LDA": 4333.9, "PBE0": 4346.4, "ωB97M-V": 4350.2, "Hartree–Fock": 4356.5, "ZBL": 4400.6, "Kr–C": 4222.8, "Molière": 4857.4}, {"distance_Å": 0.45, "r²SCAN": 3110.6, "LDA": 3098.3, "PBE0": 3108.4, "ωB97M-V": 3111.6, "Hartree–Fock": 3117.2, "ZBL": 3143.6, "Kr–C": 3004.6, "Molière": 3596.6}, {"distance_Å": 0.5, "r²SCAN": 2212.1, "LDA": 2202.5, "PBE0": 2210.4, "ωB97M-V": 2213.1, "Hartree–Fock": 2216.0, "ZBL": 2296.3, "Kr–C": 2183.7, "Molière": 2707.0}, {"distance_Å": 0.6, "r²SCAN": 1189.4, "LDA": 1183.0, "PBE0": 1188.7, "ωB97M-V": 1190.6, "Hartree–Fock": 1192.5, "ZBL": 1290.9, "Kr–C": 1213.9, "Molière": 1587.4}, {"distance_Å": 0.7, "r²SCAN": 695.7, "LDA": 690.9, "PBE0": 695.6, "ωB97M-V": 697.0, "Hartree–Fock": 699.3, "ZBL": 764.8, "Kr–C": 711.3, "Molière": 961.0}, {"distance_Å": 0.8, "r²SCAN": 428.6, "LDA": 424.7, "PBE0": 428.8, "ωB97M-V": 429.9, "Hartree–Fock": 432.6, "MP2": 430.4, "CCSD(T)": 430.9, "ZBL": 471.1, "Kr–C": 433.3, "Molière": 594.6}, {"distance_Å": 0.9, "r²SCAN": 270.4, "LDA": 267.0, "PBE0": 271.0, "ωB97M-V": 271.9, "Hartree–Fock": 275.9, "MP2": 271.7, "CCSD(T)": 272.7, "ZBL": 299.1, "Kr–C": 271.7, "Molière": 373.9}, {"distance_Å": 1.0, "r²SCAN": 168.7, "LDA": 166.2, "PBE0": 169.3, "ωB97M-V": 170.1, "Hartree–Fock": 172.5, "MP2": 169.1, "CCSD(T)": 170.0, "ZBL": 194.8, "Kr–C": 174.1, "Molière": 238.1}, {"distance_Å": 1.1, "r²SCAN": 105.1, "LDA": 103.2, "PBE0": 105.6, "ωB97M-V": 106.2, "Hartree–Fock": 107.7, "MP2": 105.0, "CCSD(T)": 105.8, "ZBL": 129.6, "Kr–C": 113.4, "Molière": 153.2}, {"distance_Å": 1.2, "r²SCAN": 66.19, "LDA": 64.69, "PBE0": 66.76, "ωB97M-V": 67.25, "Hartree–Fock": 68.58, "MP2": 66.06, "CCSD(T)": 66.66, "ZBL": 87.93, "Kr–C": 74.79, "Molière": 99.38}, {"distance_Å": 1.3, "r²SCAN": 42.15, "LDA": 40.92, "PBE0": 42.72, "ωB97M-V": 43.13, "Hartree–Fock": 44.37, "MP2": 42.03, "CCSD(T)": 42.57, "ZBL": 60.7, "Kr–C": 49.82, "Molière": 64.92}, {"distance_Å": 1.4, "r²SCAN": 27.07, "LDA": 26.01, "PBE0": 27.62, "ωB97M-V": 27.98, "Hartree–Fock": 29.21, "MP2": 26.99, "CCSD(T)": 27.49, "ZBL": 42.58, "Kr–C": 33.45, "Molière": 42.66}, {"distance_Å": 1.5, "r²SCAN": 17.4, "LDA": 16.47, "PBE0": 17.92, "ωB97M-V": 18.24, "Hartree–Fock": 19.5, "MP2": 17.38, "CCSD(T)": 17.84, "ZBL": 30.3, "Kr–C": 22.6, "Molière": 28.18}, {"distance_Å": 1.6, "r²SCAN": 11.09, "LDA": 10.26, "PBE0": 11.58, "ωB97M-V": 11.86, "Hartree–Fock": 13.12, "MP2": 11.13, "CCSD(T)": 11.54, "ZBL": 21.86, "Kr–C": 15.36, "Molière": 18.69}, {"distance_Å": 1.8, "r²SCAN": 4.134, "LDA": 3.468, "PBE0": 4.537, "ωB97M-V": 4.788, "Hartree–Fock": 5.931, "MP2": 4.355, "CCSD(T)": 4.6, "ZBL": 11.78, "Kr–C": 7.178, "Molière": 8.321}, {"distance_Å": 2.0, "r²SCAN": 1.042, "LDA": 0.514, "PBE0": 1.364, "ωB97M-V": 1.601, "Hartree–Fock": 2.53, "MP2": 1.403, "CCSD(T)": 1.496, "ZBL": 6.607, "Kr–C": 3.401, "Molière": 3.75}, {"distance_Å": 2.2, "r²SCAN": -0.278, "LDA": -0.698, "PBE0": -0.027, "ωB97M-V": 0.202, "Hartree–Fock": 0.906, "MP2": 0.146, "CCSD(T)": 0.14, "ZBL": 3.821, "Kr–C": 1.628, "Molière": 1.707}, {"distance_Å": 2.4, "r²SCAN": -0.757, "LDA": -1.099, "PBE0": -0.568, "ωB97M-V": -0.352, "Hartree–Fock": 0.17, "MP2": -0.33, "CCSD(T)": -0.388, "ZBL": 2.263, "Kr–C": 0.786, "Molière": 0.784}], "closest_approach": {"about": "The turning point of a head-on collision with that energy in the centre-of-mass frame, by interpolating each method's energies.", "values": [{"energy_eV": 1, "distance_Å": {"r²SCAN": 2.004, "LDA": 1.952, "PBE0": 2.038, "ωB97M-V": 2.066, "Hartree–Fock": 2.184, "MP2": 2.047, "CCSD(T)": 2.055, "ZBL": 2.726, "Kr–C": 2.334, "Molière": 2.337}, "formulas'_errors_in_%_of_r²SCAN's_distance": {"ZBL": 36.0, "Kr–C": 16.4, "Molière": 16.6}, "of_the_methods_but_Hartree–Fock": {"spread_in_%_of_r²SCAN's_distance": 5.7, "against_ZBL": "all stop the atoms closer together"}}, {"energy_eV": 3, "distance_Å": {"r²SCAN": 1.856, "LDA": 1.823, "PBE0": 1.877, "ωB97M-V": 1.892, "Hartree–Fock": 1.962, "MP2": 1.872, "CCSD(T)": 1.883, "ZBL": 2.291, "Kr–C": 2.034, "Molière": 2.057}, "formulas'_errors_in_%_of_r²SCAN's_distance": {"ZBL": 23.5, "Kr–C": 9.6, "Molière": 10.8}, "of_the_methods_but_Hartree–Fock": {"spread_in_%_of_r²SCAN's_distance": 3.8, "against_ZBL": "all stop the atoms closer together"}}, {"energy_eV": 10, "distance_Å": {"r²SCAN": 1.622, "LDA": 1.605, "PBE0": 1.633, "ωB97M-V": 1.639, "Hartree–Fock": 1.669, "MP2": 1.624, "CCSD(T)": 1.632, "ZBL": 1.855, "Kr–C": 1.712, "Molière": 1.754}, "formulas'_errors_in_%_of_r²SCAN's_distance": {"ZBL": 14.4, "Kr–C": 5.5, "Molière": 8.1}, "of_the_methods_but_Hartree–Fock": {"spread_in_%_of_r²SCAN's_distance": 2.1, "against_ZBL": "all stop the atoms closer together"}}, {"energy_eV": 30, "distance_Å": {"r²SCAN": 1.377, "LDA": 1.368, "PBE0": 1.381, "ωB97M-V": 1.384, "Hartree–Fock": 1.394, "MP2": 1.376, "CCSD(T)": 1.38, "ZBL": 1.503, "Kr–C": 1.428, "Molière": 1.485}, "formulas'_errors_in_%_of_r²SCAN's_distance": {"ZBL": 9.2, "Kr–C": 3.7, "Molière": 7.9}, "of_the_methods_but_Hartree–Fock": {"spread_in_%_of_r²SCAN's_distance": 1.1, "against_ZBL": "all stop the atoms closer together"}}, {"energy_eV": 100, "distance_Å": {"r²SCAN": 1.111, "LDA": 1.107, "PBE0": 1.112, "ωB97M-V": 1.113, "Hartree–Fock": 1.116, "MP2": 1.111, "CCSD(T)": 1.112, "ZBL": 1.166, "Kr–C": 1.13, "Molière": 1.199}, "formulas'_errors_in_%_of_r²SCAN's_distance": {"ZBL": 5.0, "Kr–C": 1.7, "Molière": 7.9}, "of_the_methods_but_Hartree–Fock": {"spread_in_%_of_r²SCAN's_distance": 0.6, "against_ZBL": "all stop the atoms closer together"}}, {"energy_eV": 300, "distance_Å": {"r²SCAN": 0.877, "LDA": 0.875, "PBE0": 0.878, "ωB97M-V": 0.879, "Hartree–Fock": 0.882, "MP2": 0.879, "CCSD(T)": 0.879, "ZBL": 0.899, "Kr–C": 0.878, "Molière": 0.949}, "formulas'_errors_in_%_of_r²SCAN's_distance": {"ZBL": 2.5, "Kr–C": 0.1, "Molière": 8.1}, "of_the_methods_but_Hartree–Fock": {"spread_in_%_of_r²SCAN's_distance": 0.5, "against_ZBL": "all stop the atoms closer together"}}, {"energy_eV": 1000, "distance_Å": {"r²SCAN": 0.631, "LDA": 0.63, "PBE0": 0.631, "ωB97M-V": 0.631, "Hartree–Fock": 0.632, "ZBL": 0.648, "Kr–C": 0.635, "Molière": 0.692}, "formulas'_errors_in_%_of_r²SCAN's_distance": {"ZBL": 2.7, "Kr–C": 0.7, "Molière": 9.7}, "of_the_methods_but_Hartree–Fock": {"spread_in_%_of_r²SCAN's_distance": 0.2, "against_ZBL": "all stop the atoms closer together"}}, {"energy_eV": 3000, "distance_Å": {"r²SCAN": 0.4553, "LDA": 0.4548, "PBE0": 0.4552, "ωB97M-V": 0.4554, "Hartree–Fock": 0.4557, "ZBL": 0.4572, "Kr–C": 0.4502, "Molière": 0.4816}, "formulas'_errors_in_%_of_r²SCAN's_distance": {"ZBL": 0.4, "Kr–C": -1.1, "Molière": 5.8}, "of_the_methods_but_Hartree–Fock": {"spread_in_%_of_r²SCAN's_distance": 0.1, "against_ZBL": "all stop the atoms closer together"}}]}, "momentum_transfer_cross_section": {"about": "The classical scattering integral of 1 − cos θ over the impact area, at that energy in the centre-of-mass frame, by our own quadrature. A calculated curve counts only where it's positive, so the pair's attraction is left out. The nuclear stopping is the energy that the moving atom loses to one at rest, integrated over the impact area, and so is that area times half its loss in a head-on collision. It's for the elements' mean masses, and leaves out electronic stopping.", "values": [{"energy_eV": 100, "area_Å²": {"r²SCAN": 4.43, "LDA": 4.4, "PBE0": 4.44, "ωB97M-V": 4.45, "Hartree–Fock": 4.47, "MP2": 4.42, "CCSD(T)": 4.44, "ZBL": 4.98, "Kr–C": 4.63, "Molière": 5.14}, "formulas'_errors_in_%_of_r²SCAN's_area": {"ZBL": 12.3, "Kr–C": 4.5, "Molière": 16.0}, "nuclear_stopping": {"Zn on Sn": {"energy_in_the_laboratory_eV": 155, "eV_Å²": {"r²SCAN": 315.0, "ZBL": 353.0}}, "Sn on Zn": {"energy_in_the_laboratory_eV": 282, "eV_Å²": {"r²SCAN": 571.0, "ZBL": 642.0}}}}, {"energy_eV": 300, "area_Å²": {"r²SCAN": 2.86, "LDA": 2.84, "PBE0": 2.86, "ωB97M-V": 2.86, "Hartree–Fock": 2.88, "MP2": 2.86, "CCSD(T)": 2.86, "ZBL": 3.03, "Kr–C": 2.88, "Molière": 3.32}, "formulas'_errors_in_%_of_r²SCAN's_area": {"ZBL": 6.1, "Kr–C": 0.9, "Molière": 16.2}, "nuclear_stopping": {"Zn on Sn": {"energy_in_the_laboratory_eV": 465, "eV_Å²": {"r²SCAN": 609.0, "ZBL": 646.0}}, "Sn on Zn": {"energy_in_the_laboratory_eV": 845, "eV_Å²": {"r²SCAN": 1110.0, "ZBL": 1170.0}}}}, {"energy_eV": 1000, "area_Å²": {"r²SCAN": 1.56, "LDA": 1.55, "PBE0": 1.56, "ωB97M-V": 1.56, "Hartree–Fock": 1.56, "ZBL": 1.63, "Kr–C": 1.57, "Molière": 1.86}, "formulas'_errors_in_%_of_r²SCAN's_area": {"ZBL": 4.8, "Kr–C": 0.7, "Molière": 19.3}, "nuclear_stopping": {"Zn on Sn": {"energy_in_the_laboratory_eV": 1551, "eV_Å²": {"r²SCAN": 1110.0, "ZBL": 1160.0}}, "Sn on Zn": {"energy_in_the_laboratory_eV": 2816, "eV_Å²": {"r²SCAN": 2010.0, "ZBL": 2100.0}}}}, {"energy_eV": 3000, "area_Å²": {"r²SCAN": 0.823, "LDA": 0.821, "PBE0": 0.823, "ωB97M-V": 0.823, "Hartree–Fock": 0.824, "ZBL": 0.849, "Kr–C": 0.821, "Molière": 0.962}, "formulas'_errors_in_%_of_r²SCAN's_area": {"ZBL": 3.1, "Kr–C": -0.3, "Molière": 16.9}, "nuclear_stopping": {"Zn on Sn": {"energy_in_the_laboratory_eV": 4652, "eV_Å²": {"r²SCAN": 1750.0, "ZBL": 1810.0}}, "Sn on Zn": {"energy_in_the_laboratory_eV": 8447, "eV_Å²": {"r²SCAN": 3190.0, "ZBL": 3280.0}}}}]}, "convergence_with_the_basis": [{"distance_Å": 0.45, "r²SCAN_eV": {"double_zeta": 3152.4, "triple_zeta": 3110.6, "quadruple_zeta": 3101.7}, "triple_over_quadruple_in_%": 0.3}, {"distance_Å": 0.9, "r²SCAN_eV": {"double_zeta": 274.6, "triple_zeta": 270.4, "quadruple_zeta": 269.8}, "triple_over_quadruple_in_%": 0.2}, {"distance_Å": 1.4, "r²SCAN_eV": {"double_zeta": 27.4, "triple_zeta": 27.07, "quadruple_zeta": 27.02}, "triple_over_quadruple_in_%": 0.2}, {"distance_Å": 1.8, "r²SCAN_eV": {"double_zeta": 4.259, "triple_zeta": 4.134, "quadruple_zeta": 4.107}, "triple_over_quadruple_in_%": 0.6}], "against_VASP": {"about": "How close VASP's PAW files can come. These are other runs than those above: r²SCAN without spin and with Fermi smearing of 0.3 eV, for the pair and its atoms, so that both codes treat spin and occupations alike. The values are free energies. VASP had its PBE-made files, a cubic box of 11 Å and the stated cutoff. Its error is against PySCF with all electrons, and includes those of its frozen cores, its overlapping spheres, its cutoff and its box, and that of PySCF's basis. The box's reached 3.5% in tests with Cs, at 3 eV. VASP's error is given as a percentage only where the all-electron repulsion is over 3 eV. A null is a run that didn't converge or finish, as VASP's may not where its spheres overlap far.", "values": [{"distance_Å": 1.0, "all_electrons_eV": 168.6, "VASP_eV": {"Zn and Sn at 400 eV": 40.66, "Zn and Sn_d at 400 eV": 91.26, "Zn_sv_GW and Sn_sv_GW at 900 eV": 164.8}, "error_in_%": {"Zn and Sn at 400 eV": -75.9, "Zn and Sn_d at 400 eV": -45.9, "Zn_sv_GW and Sn_sv_GW at 900 eV": -2.3}}, {"distance_Å": 1.1, "all_electrons_eV": 105.0, "VASP_eV": {"Zn and Sn at 400 eV": 24.35, "Zn and Sn_d at 400 eV": 61.03, "Zn_sv_GW and Sn_sv_GW at 900 eV": 98.82}, "error_in_%": {"Zn and Sn at 400 eV": -76.8, "Zn and Sn_d at 400 eV": -41.9, "Zn_sv_GW and Sn_sv_GW at 900 eV": -5.9}}, {"distance_Å": 1.2, "all_electrons_eV": 66.2, "VASP_eV": {"Zn and Sn at 400 eV": 16.1, "Zn and Sn_d at 400 eV": 43.65, "Zn_sv_GW and Sn_sv_GW at 900 eV": 62.92}, "error_in_%": {"Zn and Sn at 400 eV": -75.7, "Zn and Sn_d at 400 eV": -34.1, "Zn_sv_GW and Sn_sv_GW at 900 eV": -5.0}}, {"distance_Å": 1.3, "all_electrons_eV": 42.29, "VASP_eV": {"Zn and Sn at 400 eV": 12.22, "Zn and Sn_d at 400 eV": 32.25, "Zn_sv_GW and Sn_sv_GW at 900 eV": 41.19}, "error_in_%": {"Zn and Sn at 400 eV": -71.1, "Zn and Sn_d at 400 eV": -23.8, "Zn_sv_GW and Sn_sv_GW at 900 eV": -2.6}}, {"distance_Å": 1.4, "all_electrons_eV": 27.24, "VASP_eV": {"Zn and Sn at 400 eV": 10.24, "Zn and Sn_d at 400 eV": 23.65, "Zn_sv_GW and Sn_sv_GW at 900 eV": 27.0}, "error_in_%": {"Zn and Sn at 400 eV": -62.4, "Zn and Sn_d at 400 eV": -13.2, "Zn_sv_GW and Sn_sv_GW at 900 eV": -0.9}}, {"distance_Å": 1.5, "all_electrons_eV": 17.56, "VASP_eV": {"Zn and Sn at 400 eV": 8.751, "Zn and Sn_d at 400 eV": 16.78, "Zn_sv_GW and Sn_sv_GW at 900 eV": 17.56}, "error_in_%": {"Zn and Sn at 400 eV": -50.2, "Zn and Sn_d at 400 eV": -4.5, "Zn_sv_GW and Sn_sv_GW at 900 eV": 0.0}}, {"distance_Å": 1.6, "all_electrons_eV": 11.24, "VASP_eV": {"Zn and Sn at 400 eV": 7.197, "Zn and Sn_d at 400 eV": 11.39, "Zn_sv_GW and Sn_sv_GW at 900 eV": 11.28}, "error_in_%": {"Zn and Sn at 400 eV": -36.0, "Zn and Sn_d at 400 eV": 1.3, "Zn_sv_GW and Sn_sv_GW at 900 eV": 0.3}}, {"distance_Å": 1.8, "all_electrons_eV": 4.271, "VASP_eV": {"Zn and Sn at 400 eV": 3.846, "Zn and Sn_d at 400 eV": 4.475, "Zn_sv_GW and Sn_sv_GW at 900 eV": 4.271}, "error_in_%": {"Zn and Sn at 400 eV": -10.0, "Zn and Sn_d at 400 eV": 4.8, "Zn_sv_GW and Sn_sv_GW at 900 eV": 0.0}}, {"distance_Å": 2.0, "all_electrons_eV": 1.175, "VASP_eV": {"Zn and Sn at 400 eV": 1.203, "Zn and Sn_d at 400 eV": 1.211, "Zn_sv_GW and Sn_sv_GW at 900 eV": 1.161}}, {"distance_Å": 2.2, "all_electrons_eV": -0.151, "VASP_eV": {"Zn and Sn at 400 eV": -0.16, "Zn and Sn_d at 400 eV": -0.152, "Zn_sv_GW and Sn_sv_GW at 900 eV": -0.163}}]}, "run_times": ["a free atom's levels in PySCF, in r²SCAN and then Hartree–Fock, to choose its frozen core, 2 runs (1 atoms): 3 to 9 s each on 16 vCPUs (AMD EPYC).", "all-electron runs of a free atom in PySCF: a search of its configurations in r²SCAN, and then LDA, PBE0, ωB97M-V, Hartree–Fock, MP2 and CCSD(T), 2 runs (1 atoms): 11 to 31 s each on 16 vCPUs (AMD EPYC).", "all-electron runs of the pair at each distance in PySCF: a search of its configurations in r²SCAN, and then LDA, PBE0, ωB97M-V, Hartree–Fock, MP2 and CCSD(T) (2 atoms): 2,105 s on 32 vCPUs (AMD EPYC).", "a search of the pair's configurations, in all-electron Hartree–Fock in PySCF (2 atoms): 1,476 s on 16 vCPUs (Intel Xeon).", "all-electron r²SCAN single points without spin in PySCF, of the pair and its atoms (2 atoms): 116 s on 16 vCPUs (AMD EPYC)."]}